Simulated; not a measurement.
{"property": "charge levels of a point defect", "host": "zinc-blende ZnSe", "formula": "ZnSe", "space_group": "F-43m", "defect": "a vacancy of Zn", "symbol": "v_Zn", "method": "The defects' values and the gaps are calculated by DFT, and not measured. The main ones are the hybrid HSE06's, with r²SCAN's beside them where those were obtained. The program is the DFT code, a plane-wave PAW code, at 420 eV, with one mean-value k-point in each supercell. In every functional the cell is held at r²SCAN's lattice, and the host's sites and the distances between them are r²SCAN's. At each charge r²SCAN relaxed many starts in the small cell (sites, bonds made or broken, spins and random moves), and the best of those in the main cell. HSE06 then relaxed the best few at the charges that might be stable, with further starts where a carrier might settle on one atom. Charged cells have Kumagai and Oba's correction (Phys. Rev. B 89, 195205), by our own code, with the static permittivity. Band edges are the perfect crystal's in the same functional, a hybrid's from a coarse mesh plus r²SCAN's change to a fine one, and they aren't shifted to the measured gap. As a check of the size, r²SCAN's lowest structures were relaxed again in the large cell. There is no spin–orbit coupling, dispersion term or vibrational energy. Each run's spin is collinear and fixed. Open shells with no net spin were tried only on dangling bonds in a covalent crystal, or where some moments had turned over by themselves. Holes on separate anions were mostly tried only with parallel spins, so their net spin is undecided.", "known_error": "Against 60 measured levels of pairs, most of them in Si and none a deep one in an oxide, this method's HSE06 missed by 0.09 eV on average and by at most 0.42, so close levels or spins may be in the wrong order, and 14 of the 60 came out metastable or at or beyond a band's edge. Against 18 measured binding energies HSE06 missed by 0.21 eV on average and by at most 0.74, nearly always binding too strongly. Other functionals' values weren't checked against measurements. Levels in wide-gap oxides and nitrides are probably less sure, since they move with the share of exact exchange. The large cell moved about 95% of r²SCAN's levels and bindings by 0.09 eV or less, though it tends to move a layered host's further. Searching 61 defects again, with three times the random moves, found a lower state in HSE06 for 5 of them, by 0.2 to 0.5 eV, and at 7 of 183 stable charges.", "definitions": "Each charge has the lowest sites, shape and spin that were found for it, so a level may join states on unlike sites. Levels are thermodynamic. Stable charges, structures and unlabelled values are HSE06's. A level at or just beyond an edge is of a localised state, and may lie inside the real gap, above all where HSE06's is too narrow. Another functional's values are for the same charges, from its own valence band, and may lie outside its own gap. They're left out where no such state was obtained in it, or its lowest isn't counted. A state isn't counted if a carrier has over 30% of its weight spread on the far half of the atoms, so shallow, hydrogen-like levels are missing, and such a donor or acceptor shows as charged across the gap. Nor is one in which the host breaks down at an extreme charge, by joining its anions with more holes than the parts bring or by further atoms leaving their sites, though most that have a milder charge's shape do count, as do most pairs with v_O at +2. Such states weren't searched in full. A state's energy is its cell's less the perfect cell's, with its electrons exchanged at the valence band's top and no reservoir for its atoms. Its nearest atoms are in Å from its middle. An atom's moment is the spin in its share of the cell, which can be a neighbour's dangling bond's. A small v is a vacancy.", "notes_with_values_in_HSE06_unless_they_name_another_method": ["Some of these results are doubtful; see the notes after them."], "band_gap_eV": {"HSE06": 2.42, "r2SCAN": 1.87}, "stable_charges_in_HSE06": [1, 0, -1, -2], "charge_transition_levels": [{"transition": "(+1/0)", "above_valence_band_eV": {"HSE06": 0.05, "r2SCAN": -0.33}, "below_conduction_band_in_HSE06_eV": 2.36}, {"transition": "(0/-1)", "above_valence_band_eV": {"HSE06": 0.6, "r2SCAN": 0.21, "r2SCAN_in_the_large_cell": 0.19}, "below_conduction_band_in_HSE06_eV": 1.82}, {"transition": "(-1/-2)", "above_valence_band_eV": {"HSE06": 0.67, "r2SCAN": 0.47, "r2SCAN_in_the_large_cell": 0.45}, "below_conduction_band_in_HSE06_eV": 1.75}], "states": [{"method": "HSE06", "charge": 1, "stable_for_fermi_levels_eV": [0.0, 0.05], "net_spin_μB": 1, "structure": "A 4-fold site of Zn is empty. Of the host's other atoms, these have drawn together: Se–Se from 4.01 to 2.40 Å. Of the host's other atoms, these have drawn apart: Zn–Se from 2.45 to 3.67 Å and Zn–Se from 2.45 to 3.68 Å. Its largest moments, in μB, are 0.31 on Se and 0.28 on Se.", "energy_eV": {"HSE06": 3322.96}, "of_which_Kumagai_Oba_correction_eV": 0.052, "nearest_atoms": ["Se -1.50 -0.84 0.85", "Se -1.50 0.85 -0.85", "Se 1.43 -1.33 -1.33", "Se 1.43 1.34 1.34"], "next_state_found": {"method": "HSE06", "higher_by_eV": {"HSE06": 0.03}, "net_spin_μB": 1, "structure": "A 4-fold site of Zn is empty. Of the host's other atoms, these have drawn together: Se–Se from 4.01 to 2.41 Å. Of the host's other atoms, these have drawn apart: Zn–Se from 2.45 to 3.66 Å and Zn–Se from 2.45 to 3.66 Å. Its largest moments, in μB, are 0.66 on Se."}}, {"method": "HSE06", "charge": 0, "stable_for_fermi_levels_eV": [0.05, 0.6], "net_spin_μB": 0, "structure": "A 4-fold site of Zn is empty. Of the host's other atoms, these have drawn together: Se–Se from 4.01 to 2.40 Å. Of the host's other atoms, these have drawn apart: Zn–Se from 2.45 to 3.65 Å and Zn–Se from 2.45 to 3.67 Å.", "energy_eV": {"HSE06": 3323.013}, "of_which_Kumagai_Oba_correction_eV": 0, "nearest_atoms": ["Se 1.51 0.85 0.85", "Se 1.51 -0.85 -0.85", "Se -1.35 -1.33 1.33", "Se -1.35 1.33 -1.33"], "next_state_found": {"method": "HSE06", "higher_by_eV": {"HSE06": 0.27}, "net_spin_μB": 2, "structure": "A 4-fold site of Zn is empty. Its largest moments, in μB, are 0.53 on Se, 0.51 on Se and 0.22 on Se."}}, {"method": "HSE06", "charge": -1, "stable_for_fermi_levels_eV": [0.6, 0.67], "net_spin_μB": 1, "structure": "A 4-fold site of Zn is empty. Its largest moments, in μB, are 0.59 on Se.", "energy_eV": {"HSE06": 3323.613}, "of_which_Kumagai_Oba_correction_eV": 0.182, "nearest_atoms": ["Se 1.36 -1.28 -1.28", "Se -1.29 -1.29 1.34", "Se -1.29 1.35 -1.29", "Se 1.45 1.44 1.43"], "next_state_found": {"method": "HSE06", "higher_by_eV": {"HSE06": 0.02}, "net_spin_μB": 1, "structure": "A 4-fold site of Zn is empty. Its largest moments, in μB, are 0.32 on Se and 0.31 on Se."}}, {"method": "HSE06", "charge": -2, "stable_for_fermi_levels_eV": [0.67, 2.42], "net_spin_μB": 0, "structure": "A 4-fold site of Zn is empty.", "energy_eV": {"HSE06": 3324.282}, "of_which_Kumagai_Oba_correction_eV": 0.6, "nearest_atoms": ["Se -1.33 -1.33 1.32", "Se -1.33 1.33 -1.33", "Se 1.33 1.33 1.33", "Se 1.33 -1.33 -1.33"]}], "search": {"charges_tried": [-4, -3, -2, -1, 0, 1, 2], "r2SCAN_relaxations_in_the_small_cell": 364, "r2SCAN_relaxations_in_the_main_cell": 30, "HSE06_relaxations": 17}, "host_crystal": {"lattice": "relaxed in r²SCAN", "primitive_cell_Å": ["2.8330 -2.8330 0.0000", "-2.8330 0.0000 -2.8330", "2.8330 2.8330 0.0000"], "atoms_Å": ["Zn 0.0000 0.0000 0.0000", "Se 1.4165 -1.4165 -1.4165"], "static_permittivity_in_r2SCAN_xx_yy_zz": [9.5, 9.5, 9.5], "supercells": {"small": {"atoms": 64, "nearest_image_Å": 11.3}, "main": {"atoms": 216, "nearest_image_Å": 17.0, "matrix": [[-3, 0, 3], [-3, 0, -3], [-3, -6, -3]], "k_point": [0.23, -0.23, -0.25]}, "large": {"atoms": 440, "nearest_image_Å": 23.7}}}, "notes_on_the_results": {"notes_with_values_in_HSE06_unless_they_name_another_method": ["v_Zn(+1) has more bonds between the host's anions than at -2, so its further holes may be held by the rearranged host as much as by the defect.", "v_Zn(+2) has a state in which atoms of the host have joined or left their sites to take the further holes, which isn't counted. It would lie under the less positive charges for a Fermi level below 0.29 eV."]}, "run_times": ["search of many r²SCAN relaxations, four at a time, in the small cell, 7 runs (63 atoms): 1,359 to 2,184 s each on 16 vCPUs (AMD EPYC).", "r²SCAN relaxation, in the main cell: 73 s on 32 vCPUs (AMD EPYC).", "r²SCAN relaxation, in the main cell, 30 runs: 6 to 19 s each on one H100.", "HSE06 band edges, in the primitive cell (2 atoms): 11 s on 32 vCPUs (AMD EPYC).", "r²SCAN band edges, in the primitive cell, 2 runs (2 atoms): 5 to 31 s each on 32 vCPUs (AMD EPYC).", "HSE06 relaxation, in the main cell, 18 runs: 16 to 140 s each on one H100.", "r²SCAN relaxation, in the large cell, 5 runs: 13 to 47 s each on one H100."]}